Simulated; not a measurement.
{"formula": "Cu7As", "space_group": "Fm-3m", "property": "orbital make-up of the electronic states", "method": {"name": "r²SCAN, with Löwdin's projections of the states", "program": "our DFT code", "known_error": "In our tests on 61 crystals, our DFT code and VASP agreed within 0.05 eV on a centre and 1 point on a share nine times in ten, but another choice of orbitals often changes a share by 10 to 60% of itself, and typically moves a centre by 0.1 eV, or by 0.3 for an early metal's d and 0.7 for a metal's p."}, "notes": ["Our DFT code projects the states on free atoms' orbitals, made orthogonal by Löwdin's method, and our own script averages over energy, so counts and shares are approximate.", "A shell's centre is the mean energy of the middle 80% of its filled states, over all its element's atoms, and its marks are the means around their 10% and 90% points. Its count includes its share of the bonds, so a formally empty shell has one too.", "Energies are from the Fermi level, and states are counted down to −12 eV, or −17 for As 4s and As 4p. A shell may have gaps between its marks, so its centre is a mean and needn't be a level. Weight in a distant band can pull a mark far out, and the centre too.", "Densities of states are of both spins, and are converged to about 5%, except beside narrow peaks and in dips. Those at the Fermi level are averaged over about 0.1 eV, so beside a steep edge they take in its tail."], "caution": "Some of these results are doubtful; see the notes after them.", "structure": {"cell": {"a": 7.289}, "sites": [["Cu", "4a", 0, 0, 0], ["Cu", "24d", 0, 0.25, 0.25], ["As", "4b", 0.5, 0.5, 0.5]], "relaxed_in": "r²SCAN", "starting_structure": "a calculated one from the Alexandria database"}, "values": {"filled_shells": {"Cu 3d": {"electrons_per_atom": 9.8, "centre_eV": -3.24, "lower_mark_eV": -4.7, "upper_mark_eV": -2.0}, "As 4s": {"electrons_per_atom": 1.8, "centre_eV": -11.7, "lower_mark_eV": -13.4, "upper_mark_eV": -2.4}, "As 4p": {"electrons_per_atom": 3.9, "centre_eV": -5.18, "lower_mark_eV": -7.9, "upper_mark_eV": -0.9}}, "states_at_the_fermi_level_per_eV_per_atom": 0.27, "mean_states_per_eV_per_atom_in_ranges_from_the_fermi_level": {"−1.5 to 0 eV": 0.36, "−0.3 to 0 eV": 0.25, "0 to 0.3 eV": 0.31, "0 to 1.5 eV": 0.28}, "shares_at_the_fermi_level_percent": {"Cu 3d": 27, "As 4p": 16, "As 4s": 5, "the rest": 51}, "states_at_the_fermi_level_per_eV_per_atom_of_its_element": {"Cu 3d": 0.086, "As 4s": 0.11, "As 4p": 0.35}}, "ground_state": {"method": "r²SCAN", "program": "our DFT code", "energy_above_hull_meV_per_atom": 52, "magnetic_order": "none"}, "notes_on_the_results": {"notes": ["Within 1.5 eV of the Fermi level the density of states, per eV and atom and averaged over about 0.1 eV, is highest (0.58) at the lower end of that range. Within 1.5 eV of the Fermi level it is lowest (0.24) at +1.10 eV.", "The rest of the states lies in shells that aren't named, such as most elements' outer s, or in no orbital, as between the atoms. At the Fermi level it is so large that the named shells are a poor description. Most metals' empty p shells aren't projected on, so their neighbours' counts and shares take in part of that weight.", "The remaining notes are on the crystal's structure and ground state.", "Another structure of this formula, one from OQMD in space group Pmmn, lies 10 meV per atom below the crystal."]}, "run_times": {"this_property": ["Our DFT code, r²SCAN single point with density of states (8 atoms, 9×9×9 k-mesh, 16×16×16 k-mesh for the density of states): 50 s on 4 vCPUs (Intel Xeon)."]}}